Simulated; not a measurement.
{"formula": "RbAlS3", "space_group": "Cc", "property": "spin–orbit splittings at the band edges", "method": {"name": "r²SCAN with spin–orbit coupling", "program": "dft", "known_error": "In our tests on 11 semiconductors with no atom heavier than tellurium, r²SCAN's split-off energies were typically 5% under the measured ones (in Carrier and Wei, arXiv:cond-mat/0403409), while its gaps are usually too narrow, and its spin splittings have had only one test against measurement (Sakano et al., arXiv:1205.3005)."}, "notes": ["The bands, and so the gap, were made self-consistent with spin–orbit coupling, with no atom moved.", "Coordinates of k are in the reciprocal axes of the conventional cell.", "The remaining notes are on the crystal's structure and ground state.", "The gap in r²SCAN+rVV10 is typically 20 to 30% too narrow, by our tests."], "values": {"r²SCAN_gap_without_the_coupling_eV": 2.74, "r²SCAN_gap_with_the_coupling_eV": 2.74, "valence_top_at": "Γ", "conduction_bottom_at": "near k = (0, 0, 0.33)", "valence_spin_splitting_meV": 0, "valence_spin_splitting_coefficient_α_eV_Å": "under 0.05", "conduction_spin_splitting_meV": 6}, "structure": {"cell": {"a": 7.727, "b": 12.08, "c": 6.423, "beta": 116.72}, "sites": [["Rb", "4a", 0, 0.166, 0], ["Al", "4a", 0.0308, 0.4752, 0.6001], ["S", "4a", 0.2084, 0.427, 0.9717], ["S", "4a", 0.2658, 0.0737, 0.5627], ["S", "4a", 0.4032, 0.173, 0.8638]], "relaxed_in": "r²SCAN+rVV10", "starting_structure": "a calculated one from the Alexandria database"}, "ground_state": {"method": "r²SCAN+rVV10", "program": "dft", "energy_above_hull_meV_per_atom": 57, "magnetic_order": "none"}, "notes_on_the_results": {"notes": ["Without the coupling, neither edge is a threefold level that lies clear of the other bands, so no split-off energy is given.", "Spins at the valence edge: the band's two branches lie within 1 meV of each other. Near Γ they have no splitting that is linear in k, or one with a coefficient under 0.05 eV Å. The fit gives about 0.008, which is too small to be resolved here.", "Spins at the conduction edge: the band's two branches lie 6.5 meV apart. The edge lies 0.183 Å⁻¹ from the zone-boundary point k = (0, 0, 0.5), where time reversal makes them meet, and 107 meV lower than the band there. That is more than the splitting, so the edge has been moved by something else, and no linear coefficient describes it."]}, "run_times": {"this_property": ["r²SCAN single point, 2 runs (10 atoms): 5 s (36 k-points) and 10 s (150 k-points) on 4 vCPUs (AMD EPYC).", "r²SCAN single point with band energies (10 atoms, 36 k-points, bands at 98 k-points): 12 s on 16 vCPUs (Intel Xeon).", "r²SCAN single point with band energies, 2 runs (10 atoms, 36 k-points): 6 s (bands at 11 k-points) and 9 s (bands at 25 k-points) on 4 vCPUs (AMD EPYC).", "r²SCAN+SOC single point with band energies (10 atoms, 36 k-points, with a search for the band edges over many further k-points): 17 s on 16 vCPUs (AMD EPYC).", "Together these used 9.7 vCPU-minutes."]}}